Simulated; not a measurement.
{"formula": "TlMgBr3", "space_group": "Pnma", "property": "Bader charges", "method": {"name": "r²SCAN+rVV10, with Bader's analysis of the density", "program": "our DFT code", "known_error": "In our tests on over 100 crystals, our DFT code's and VASP's mean charges of an element differed by 0.01 e in the median, and by about 0.3 e at most, in perchlorates, where our DFT code's match a calculation with all the electrons."}, "notes": ["Sites are numbered by element in the order of the structure's list, and are given only where an element's atoms differ by 0.05 e or more.", "A Bader charge is not an oxidation state: in a salt it's usually smaller, and in an alloy it also counts how the atoms share the space.", "Our own script averages the atoms' charges, and gives any maximum of the density on a bond between two like atoms of a non-metal or metalloid to those atoms.", "The values leave out spin–orbit coupling.", "The remaining notes are on the crystal's structure and ground state.", "Without spin–orbit coupling, the gap in r²SCAN+rVV10 of a halide of Tl or Pb is typically about 10% too narrow.", "With spin–orbit coupling a gap in r²SCAN+rVV10 is usually too narrow, so it needn't be nearer the real one than the gap without."], "values": {"mean_charges_e": {"Tl": 0.7, "Mg": 1.71, "Br": -0.81}, "charges_of_unlike_sites_e": {"Br1": -0.74, "Br2": -0.81, "Br3": -0.86}, "mean_basin_volumes_Å3": {"Tl": 29.7, "Mg": 6.0, "Br": 35.0}}, "structure": {"cell": {"a": 9.335, "b": 3.959, "c": 15.214}, "sites": [["Tl", "4c", 0.0576, 0.25, 0.1754], ["Mg", "4c", 0.3381, 0.25, 0.9445], ["Br", "4c", 0.2217, 0.25, 0.7901], ["Br", "4c", 0.328, 0.25, 0.5034], ["Br", "4c", 0.4756, 0.25, 0.1018]], "relaxed_in": "r²SCAN+rVV10", "starting_structure": "a calculated one from the Alexandria database"}, "ground_state": {"method": "r²SCAN+rVV10", "program": "our DFT code", "energy_above_hull_meV_per_atom": 0, "magnetic_order": "none"}, "run_times": {"this_property": ["Our DFT code, r²SCAN+rVV10 single point with Bader charges (20 atoms, 72 k-points): 13 s on 16 vCPUs (Intel Xeon)."]}}